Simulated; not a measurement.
{"formula": "C21H30AuF6Sb", "space_group": "R3", "property": "band gap", "method": {"name": "HSE06, without phonons or spin–orbit coupling, but for the values that name the coupling", "program": "dft", "known_error": "In our tests on crystals of molecules or rare-gas atoms, HSE06's gap was 2 to 4.6 eV narrower than our G₀W₀'s and 3.8 narrower than one measured band gap, though 0.3 above one edge of absorption."}, "notes": ["The change that spin–orbit coupling makes to the gap is from HSE06 made self-consistent with it."], "structure": {"cell": {"a": 11.195, "c": 13.981}, "sites": [["Au", "3a", 0, 0, 0.0028], ["C", "9b", -0.0014, 0.2483, 0.5828], ["C", "9b", 0.0793, 0.4072, 0.5676], ["C", "9b", 0.0996, 0.8855, 0.602], ["C", "9b", 0.1088, 0.7509, 0.5955], ["C", "9b", 0.1349, 0.4618, 0.6664], ["C", "9b", 0.1922, 0.7589, 0.6827], ["C", "9b", 0.2075, 0.4234, 0.5152], ["Sb", "3a", 0, 0, 0.2925], ["H", "9b", 0.01, 0.6866, 0.9201], ["H", "9b", 0.0199, 0.4481, 0.5334], ["H", "9b", 0.0302, 0.8836, 0.5465], ["H", "9b", 0.0648, 0.2616, 0.0552], ["H", "9b", 0.0596, 0.8952, 0.6711], ["H", "9b", 0.1146, 0.3722, 0.3075], ["H", "9b", 0.1356, 0.4107, 0.1847], ["H", "9b", 0.1362, 0.0884, 0.8338], ["H", "9b", 0.1466, 0.7246, 0.7529], ["H", "9b", 0.1811, 0.3633, 0.4492], ["F", "9b", 0.0625, 0.9049, 0.2132], ["F", "9b", 0.1593, 0.066, 0.3701]], "relaxed_in": "r²SCAN+rVV10", "starting_structure": "a measured one from the Crystallography Open Database"}, "values": {"band_gap_eV": 4.7, "gap_type": "direct", "valence_top_at": "Γ", "conduction_bottom_at": "Γ", "least_direct_gap_eV": 4.7, "band_gap_with_spin_orbit_eV": 4.67, "least_direct_gap_with_spin_orbit_eV": 4.67}, "ground_state": {"method": "r²SCAN+rVV10", "program": "dft", "energy_above_hull_meV_per_atom": 124, "band_gap_eV": 3.9, "band_gap_with_spin_orbit_eV": 3.87, "magnetic_order": "none"}, "run_times": {"this_property": ["HSE06 single point with band energies, 2 runs (59 atoms, 3×3×3 k-mesh): 53 s (bands at 1 k-point) and 3.6 min (bands at 4 k-points) on 16 vCPUs (Intel Xeon).", "HSE06+SOC single point with band energies (59 atoms, 3×3×3 k-mesh, bands at 1 k-point): 8.2 min on 32 vCPUs (Intel Xeon).", "Together these used 5.5 vCPU-hours."]}}